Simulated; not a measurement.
{"property": "adsorption energy", "adsorbate": "CF", "adsorbate_name": "carbon monofluoride", "adsorbate_formula": "CF", "surface": "bare NiSi(010), in the setting Pnma, whose b is the shortest axis", "series": ["Adsorption of CFx on bare NiSi(010), in the setting Pnma, whose b is the shortest axis, changing the number of F", "Adsorption of CF on bare silicides and aluminides, changing the compound"], "definition": "The energy of the slab with one adsorbate, less those of the relaxed clean slab and the free adsorbate, so that a negative one means binding. It has no zero-point, thermal or spin–orbit term.", "method": "Plane-wave PAW DFT, with a dipole correction and Gaussian smearing of 0.2 eV, extrapolated to none. r²SCAN+rVV10 relaxed the slabs at a cutoff of 570 eV with a shifted 2×2 mesh, and their energies are single points with a shifted 3×3 mesh. rev-vdW-DF2, vdW-DF2 and RPBE each relaxed the lowest structure and its references again, with no search of its own (so a looser form may be lower in it) and with the slab scaled to its own lattice, at 510 eV (570 for vdW-DF2). The free adsorbate is in a box, at Γ with 0.01 eV of smearing. The DFT code's cutoffs are the middle of a smooth edge, and its single points have its search for lower electronic states. The slab's runs have no spin, and that with the adsorbate was tested for a magnetic state.", "slab": "The slab was cut from the bulk crystal, with 5 atomic layers. The lowest 2 are held at the bulk's places. Its cell has 40 Ni and 40 Si, and one adsorbate on one side, which is 0.89 per nm².", "search": "The learned potential PET-MAD with D3 and another learned potential proposed poses from 208 starts and 24 further moves. DFT took a few steps in 10 trials, and went on to relax 3. The search was for the whole molecule, and didn't look for its reactions, whose products may lie much lower. Starts were put in contact, so a barrier may lie between the gas and a structure here.", "known_errors": "This sort of face wasn't checked against measurements. On others r²SCAN+rVV10 mostly bound small adsorbates too strongly, with mean errors of 23% for atoms, radicals and CO on bare metals, 31% for other molecules there and 41% on bare conducting compounds. Against the RPA on its own structures, on Cu, Ru, Mo and TiN, r²SCAN+rVV10 bound molecules more strongly by 0.42 eV on average (44%, in 38 cases), and atoms and radicals by 0.45 eV (12%, in 17). rev-vdW-DF2 did so by 21% and 13%. In 70 random cases, two searches that were at least as thorough as this one differed by over 0.05 eV in five (by up to 1.2 eV, or about 50%), and in a sixth only one of them found a minimum with the molecule whole. So a lower structure is missed in a few per cent or more. In 25 cases, 1.3 to 2 times the area moved the energy by 0.02 eV on average (1%), and 0.19 at most. On ten metallic faces two more held layers moved CO's and O's energies by 0.06 eV on average (2%), and by 0.13 at most.", "notes": ["This five-layer slab takes a (1×2) distortion of up to 0.5 Å, which is calculated and not a measured one, and an adsorbate can change it.", "The energies here count from a higher, metastable form."], "adsorption_energy_eV": {"r²SCAN+rVV10": -4.48, "rev-vdW-DF2": -4.45, "vdW-DF2": -3.76, "RPBE": -3.75}, "agreement": "The 4 functionals agree on the sign. They span 0.73 eV, or 16% of r²SCAN+rVV10's value.", "in_r²SCAN+rVV10": {"geometry": {"about": "A bond here is a distance within 0.4 Å of the sum of two covalent radii, or 0.3 Å with H.", "binding": "Its C is bonded to 1 Ni and 2 Si of the surface, in a hollow with an atom of the next layer beneath it. Within the slab 4 Ni–Si bonds opened.", "bonds_to_the_surface": {"adsorbate C to surface Si": {"ang": [1.87, 1.9], "bond_index_ICOBI": [1.0, 0.9]}, "adsorbate C to surface Ni": {"ang": [2.08], "bond_index_ICOBI": [0.35]}}, "height_of_its_lowest_C_over_the_outermost_Ni_and_Si_ang": 1.02, "its_most_changed_bonds_free_and_adsorbed_ang": {"C–F": [[1.275, 1.37]]}, "largest_move_in_the_slab_but_for_H_ang": {"Si": 0.61}, "shortest_distance_to_its_periodic_images_ang": 10.04}, "parts_of_the_energy_eV": {"straining_the_slab": 0.22, "straining_the_adsorbate": 0.17, "joining_the_two_in_those_shapes": -4.87}, "rVV10's_term_within_the_whole_eV": -0.16, "bader_charges_e": {"net_on_the_adsorbate's_atoms": -1.61, "at_its_closest_bonds_before_and_after": {"surface Si": [0.27, 1.05], "adsorbate C": [0.68, -0.95], "surface Ni": [-0.53, -0.29]}}, "dipole_of_the_free_adsorbate_debye": 0.84, "work_function_clean_and_covered_eV": [4.81, 5.14], "d_band_centre_of_the_clean_site_from_the_fermi_level_eV": {"Ni": -1.97}, "moments_muB": {"free_adsorbate": 1.0, "clean_slab": 0.0, "slab_with_the_adsorbate": 0.0, "of_which_on_the_adsorbate_by_hirshfeld": 0.0}, "vibrations": {"about": "Harmonic and unscaled. The slab is fixed but for atoms bonded to the adsorbate (unless 6.5 or more times as heavy as their partner), so some modes are partly the slab's. The zero-point change is with all of it fixed. The adsorbed list has only modes with over 12% of their kinetic energy on the adsorbate. Modes against the surface are rough, and those under 100 cm⁻¹ aren't listed.", "free_per_cm": [1294], "adsorbed_per_cm": [1031, 767, 520, 380, 355, 231, 186, 162, 141, 109], "change_of_zero_point_energy_on_adsorption_eV": 0.09}, "other_relaxed_structures": [{"binding": "Its C is bonded to 2 Ni and 1 Si of the surface, in a hollow with no atom of the next layer beneath it. Within the slab 4 Ni–Si bonds opened.", "closest_bonds": ["adsorbate C to surface Ni, 1.87 Å", "adsorbate C to surface Ni, 1.95 Å"], "energy_from_the_same_zero_eV": -4.28}], "structure": {"about": "In Å, from the slab's nearest atom, with z along the outward normal.", "cell_ang": [[10.179, 0.0, 0.0], [0.0, 11.095, 0.0], [0.0, 0.0, 24.0]], "adsorbate": ["C -1.62 0.37 0.87", "F -1.85 0.12 2.20"], "nearest_atoms_of_the_slab": ["Si 0.00 0.00 0.00", "Si -2.53 1.74 -0.06", "Ni -1.78 -1.42 -0.19", "Ni -1.64 0.52 -1.92", "Si -3.34 -0.97 -1.75", "Si -0.79 2.64 -1.72", "Ni 0.77 -2.14 -0.21", "Si -5.14 -0.01 -0.09", "Ni 0.91 1.18 -1.75", "Ni -1.79 3.92 -0.26", "Ni -4.18 1.19 -1.76", "Ni -4.35 -2.14 -0.16", "Si -2.60 -3.53 -0.14", "Ni 3.34 3.93 -0.19", "Si 2.49 -3.59 -0.11", "Si -0.06 5.32 -0.16"]}}, "as_the_other_functionals_relaxed_it": {"rev-vdW-DF2": {"lattice_longer_by_percent": 0.9, "binding": "Its C is bonded to 1 Ni and 2 Si of the surface, in a hollow with an atom of the next layer beneath it.", "bond_from_its_C_to_Si_ang": 1.88, "clean_slab's_largest_move_from_r²SCAN+rVV10's_scaled_one_ang": 0.5}, "vdW-DF2": {"lattice_longer_by_percent": 4.0, "binding": "Its C is bonded to 1 Ni and 2 Si of the surface, in a hollow with no atom of the next layer beneath it.", "bond_from_its_C_to_Si_ang": 1.88, "clean_slab's_largest_move_from_r²SCAN+rVV10's_scaled_one_ang": 0.5}, "RPBE": {"lattice_longer_by_percent": 1.8, "bond_from_its_C_to_Si_ang": 1.89}}, "orbital_levels_from_the_vacuum_eV": {"about": "An empty level within 1.2 eV of the vacuum is left out.", "r²SCAN+rVV10": {"free_adsorbate": {"highest_filled": -5.08, "lowest_empty": -3.77}}}, "runs_below": "They are those on the slab with its adsorbate, and any that ran out of memory. The references' had like inputs, and are left out with their warnings. The first steps were stopped after six on purpose, which the DFT code can call a failure.", "run_times": ["relaxations with a learned potential, and not DFT (82 atoms): 21 s on one shared H100.", "search for poses with the learned potential PET-MAD-S 1.6.0 and D3 (82 atoms): 713 s on 16 vCPUs (AMD EPYC).", "r²SCAN+rVV10 first steps from several poses in the DFT code, 3 runs (82 atoms): 302 to 1,009 s each on 8 vCPUs (AMD EPYC, Intel Xeon).", "r²SCAN+rVV10 relaxation, 2 runs (82 atoms): 120 to 275 s each on 8 vCPUs (AMD EPYC, Intel Xeon).", "r²SCAN+rVV10 forces at displaced structures, for vibrations, in the DFT code (82 atoms): 6,437 s on 8 vCPUs (Intel Xeon).", "r²SCAN+rVV10 single point (82 atoms): 661 s on 16 vCPUs (AMD EPYC).", "r²SCAN+rVV10 single point (82 atoms): 279 s on 8 vCPUs (AMD EPYC).", "rev-vdW-DF2 relaxation (82 atoms): 154 s on 8 vCPUs (Intel Xeon).", "rev-vdW-DF2 single point (82 atoms): 59 s on 8 vCPUs (AMD EPYC).", "vdW-DF2 relaxation (82 atoms): 202 s on 8 vCPUs (AMD EPYC).", "vdW-DF2 single point (82 atoms): 188 s on 8 vCPUs (Intel Xeon).", "RPBE relaxation (82 atoms): 91 s on 8 vCPUs (Intel Xeon).", "RPBE single point (82 atoms): 230 s on 8 vCPUs (Intel Xeon)."]}